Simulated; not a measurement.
{"formula": "C2H6Cd", "space_group": "P2_1/c", "property": "spin–orbit splittings at the band edges", "method": {"name": "r²SCAN with spin–orbit coupling", "program": "dft", "known_error": "In our tests on 11 semiconductors with no atom heavier than tellurium, r²SCAN's split-off energies were typically 5% under the measured ones (in Carrier and Wei, arXiv:cond-mat/0403409), while its gaps are usually too narrow, and its spin splittings have had only one test against measurement (Sakano et al., arXiv:1205.3005)."}, "notes": ["The bands, and so the gap, were made self-consistent with spin–orbit coupling, with no atom moved.", "The crystal has an inversion, which with time reversal keeps every level twofold, so no band's spins are split.", "Coordinates of k are in the reciprocal axes of the conventional cell.", "The remaining notes are on the crystal's structure and ground state.", "In a crystal of molecules, the gap in r²SCAN+rVV10 was typically 35 to 45% narrower than by G₀W₀ in our tests."], "caution": "The crystal's structure or ground state is in some doubt; see the notes after the results.", "values": {"r²SCAN_gap_without_the_coupling_eV": 4.07, "r²SCAN_gap_with_the_coupling_eV": 4.07, "valence_top_at": "near k = (0.42, 0.17, −0.17)", "conduction_bottom_at": "Γ", "valence_spin_splitting_meV": 0, "valence_spin_splitting_coefficient_α_eV_Å": 0, "conduction_spin_splitting_meV": 0, "conduction_spin_splitting_coefficient_α_eV_Å": 0}, "structure": {"cell": {"a": 6.894, "b": 7.399, "c": 7.932, "beta": 117.95}, "sites": [["Cd", "4e", 0.2448, 0.0932, 0.0145], ["C", "4e", 0.0483, 0.1945, 0.3338], ["C", "4e", 0.447, 0.6159, 0.6985], ["H", "4e", 0.0434, 0.7435, 0.3127], ["H", "4e", 0.0674, 0.6425, 0.12], ["H", "4e", 0.1567, 0.0841, 0.3396], ["H", "4e", 0.3931, 0.646, 0.8051], ["H", "4e", 0.3822, 0.0704, 0.7269], ["H", "4e", 0.4363, 0.74, 0.6198]], "relaxed_in": "r²SCAN+rVV10", "starting_structure": "a measured one from the Crystallography Open Database"}, "ground_state": {"method": "r²SCAN+rVV10", "program": "dft", "energy_above_hull_meV_per_atom": 193, "magnetic_order": "none"}, "notes_on_the_results": {"notes": ["Without the coupling, neither edge is a threefold level that lies clear of the other bands, so no split-off energy is given.", "The remaining notes are on the crystal's structure and ground state.", "Its volume ends 11% smaller and its cell's a ends 8% shorter than in the measured structure from which it began. The calculation leaves out thermal and zero-point expansion."]}, "run_times": {"this_property": ["r²SCAN single point (36 atoms, 36 k-points): 11 s on 4 vCPUs (AMD EPYC).", "r²SCAN single point (36 atoms, 120 k-points): 8 s on 16 vCPUs (AMD EPYC).", "r²SCAN single point with band energies, 3 runs (36 atoms, 36 k-points): from 4 s (bands at 11 k-points) to 10 s (bands at 75 k-points) on 16 vCPUs (AMD EPYC), summing to 23 s.", "r²SCAN+SOC single point with band energies (36 atoms, 36 k-points, with a search for the band edges over many further k-points): 30 s on 16 vCPUs (AMD EPYC).", "Together these used 17 vCPU-minutes."]}}